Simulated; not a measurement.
{"formula": "CoRh2Ir", "space_group": "Cm", "property": "relaxed structure and formation energy", "method": {"name": "r²SCAN", "program": "dft", "known_error": "On magnetic metals in our tests, it missed measured formation enthalpies by 0.08 eV per atom and volumes by 2% on average. Its competing phases and elements may have used any of our builds. Put on one zero, their energies agreed within 0.13 meV per atom in nine of ten, but about one magnetic run in fifty ended in another state."}, "notes": ["A learned potential took the relaxation's first steps, and DFT finished it. No distortion of lower symmetry was looked for, except any that an order of spins or orbitals brings, so the crystal may be unstable against one.", "The values with spin–orbit coupling rest on a further run, with no atom moved and the spins started along c. All the others leave it out.", "The hull is built from a list of measured and predicted phases of these elements, in the same method. Most of those were relaxed by a learned potential and then loosely by DFT, which in a few left the potential's cell as it was.", "In our tests the cohesive energies of 22 transition metals missed by 0.4 eV per atom on average, and a compound carries its elements' errors in proportion.", "The states at the Fermi level are averaged over about 0.1 eV.", "A label such as Rh1 counts that element's sites, in the structure's order.", "The formation energy is relative to ferromagnetic fcc Co (lower in r²SCAN than its usual form), fcc Rh and fcc Ir.", "Our list of phases has no other structure of this formula, so none was compared.", "r²SCAN puts the magnetic metals Cr, Fe and Co too low in energy beside many of their compounds, so one that has been made can seem unstable, most of all where that element is among its competing phases. In our tests, the formation energies of CoSb, Co₂P, Zr₂Co, HfCo₂, FeGe, FeSi and Cr₃Si lay about 0.1 to 0.2 eV per atom above measured ones, but those of Pt's alloys with Cr or Fe (CrPt₃, FePt, FePt₃ and Fe₃Pt) lay about as far below.", "r²SCAN can give a metal moments that are too large, or that the real one lacks, and can choose the wrong order."], "structure": {"cell": {"a": 8.777, "b": 2.672, "c": 4.608, "beta": 100.39}, "sites": [["Co", "2a", 0, 0, 0], ["Rh", "2a", 0.2514, 0, 0.7575], ["Rh", "2a", 0.4973, 0, 0.4962], ["Ir", "2a", 0.7467, 0, 0.25]], "relaxed_in": "r²SCAN", "before_relaxation": {"source": "a calculated one from the Alexandria database", "space_group": "Cm", "cell": {"a": 8.86, "b": 2.694, "c": 4.638, "beta": 100.55}, "sites": [["Co", "2a", 0, 0, 0], ["Rh", "2a", 0.2513, 0, 0.7574], ["Rh", "2a", 0.4962, 0, 0.4949], ["Ir", "2a", 0.7452, 0, 0.2472]]}}, "values": {"formation_energy_eV_per_atom": 0.013, "energy_above_hull_meV_per_atom": 41, "cohesive_energy_eV_per_atom": 5.67, "band_gap_eV": 0.0, "states_at_fermi_level_per_eV_per_atom": 0.98, "unenhanced_sommerfeld_coefficient_mJ_per_K2_per_mol_of_atoms": 2.3, "density_g_per_cm3": 14.28, "volume_Å3_per_atom": 13.29, "magnetic_order": "antiferromagnetic", "kind_of_order_is_decided_in_this_method": true, "net_moment_μB_per_formula_unit": 0.0, "formation_energy_with_spin_orbit_eV_per_atom": 0.006, "band_gap_with_spin_orbit_eV": 0.0, "states_at_fermi_level_with_spin_orbit_per_eV_per_atom": 0.98, "dimensions_of_bonding": 3, "is_polar": true, "nearest_neighbours_Å": {"Co–Ir": 2.63, "Co–Rh": 2.63, "Rh–Ir": 2.64}, "neighbours": {"Co": "3 Ir (2 at 2.63 and 1 at 2.68 Å), 7 Rh (2 at 2.63, 3 at 2.65 and 2 at 2.67 Å) and 2 Co at 2.67 Å [cuboctahedron]", "Rh1": "3 Co (2 at 2.63 and 1 at 2.65 Å), 4 Ir (2 at 2.64 and 2 at 2.69 Å) and 5 Rh (1 at 2.65, 2 at 2.67 and 2 at 2.69 Å) [cuboctahedron]", "Rh2": "3 Ir (1 at 2.64 and 2 at 2.65 Å), 4 Co (2 at 2.65 and 2 at 2.67 Å) and 5 Rh (1 at 2.65, 2 at 2.67 and 2 at 2.69 Å) [cuboctahedron]", "Ir": "3 Co (2 at 2.63 and 1 at 2.68 Å), 7 Rh (3 at 2.64, 2 at 2.65 and 2 at 2.69 Å) and 2 Ir at 2.67 Å [cuboctahedron]"}, "lowest_mixture_of_other_formulas": [{"formula": "Co7Rh6", "space_group": "R-3m", "share_of_atoms": 0.464, "formation_energy_eV_per_atom": -0.029, "structure_is_from": "our own calculations"}, {"formula": "Rh4Ir5", "space_group": "I4/mmm", "share_of_atoms": 0.321, "formation_energy_eV_per_atom": -0.028, "structure_is_from": "OQMD"}, {"formula": "Rh2Ir", "space_group": "Immm", "share_of_atoms": 0.214, "formation_energy_eV_per_atom": -0.025, "structure_is_from": "Alexandria"}], "energy_above_that_mixture_meV_per_atom": 41}, "run_times": {"relaxation_and_ground_state": ["The learned potential PET-OMat, first guess at the structure, which DFT may not use (4 atoms): 9 s on 4 vCPUs (AMD EPYC).", "r²SCAN single point, 7 runs (4 atoms): from 12 s (160 k-points, spin-polarised) to 32 s (1,024 k-points, spin-polarised, light settings) on 4 vCPUs, summing to 2.8 min.", "r²SCAN single point, 12 runs (spin-polarised): from 11 s (8 atoms, 480 k-points, light settings) to 2.2 min (16 atoms, 256 k-points, light settings) on 16 vCPUs, summing to 11 min.", "r²SCAN relaxation, 7 runs (spin-polarised): from 20 s (4 atoms, 768 k-points, 5 steps) to 1.7 min (16 atoms, 1,080 k-points, 4 steps) on 16 vCPUs, summing to 6.5 min.", "r²SCAN single point with band energies (16 atoms, 1,080 k-points, bands at 306 k-points, spin-polarised): 2.9 min on 16 vCPUs (AMD EPYC).", "r²SCAN single point with density of states (16 atoms, 108 k-points, 864-point k-mesh for the density of states, spin-polarised): 45 s on 16 vCPUs (AMD EPYC).", "r²SCAN+SOC single point with density of states (16 atoms, 108 k-points, 864-point k-mesh for the density of states): 2.3 min on 16 vCPUs (AMD EPYC).", "Together these used 6.5 vCPU-hours."]}}